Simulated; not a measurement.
{"formula": "GeO", "space_group": "P2_12_12_1", "property": "electric field gradients and quadrupole couplings", "method": {"name": "r²SCAN", "program": "dft", "known_error": "In our tests on 74 crystals, 83 quadrupole couplings of various elements lay typically 10% from the measured ones, and within 25% four times in five, though small ones can be far off."}, "notes": ["The gradients are for atoms at rest. Vzz is the tensor's principal value of largest size. A coupling is the size of eQVzz/h, for the isotope's tabulated quadrupole moment Q (Stone, IAEA, INDC(NDS)-0833, 2021). A site's number counts its element's sites in the structure's order.", "The remaining notes are on the crystal's structure and ground state.", "The gap in r²SCAN is typically 20 to 30% too narrow, by our tests."], "caution": "The crystal's structure or ground state is in some doubt; see the notes after the results.", "structure": {"cell": {"a": 4.622, "b": 5.033, "c": 10.605}, "sites": [["Ge", "4a", 0.1152, 0.0017, 0.4859], ["Ge", "4a", 0.2163, 0.7164, 0.7533], ["O", "4a", 0.013, 0.5307, 0.1889], ["O", "4a", 0.2127, 0.6589, 0.9364]], "relaxed_in": "r²SCAN", "starting_structure": "a calculated one from the Alexandria database"}, "values": {"sites": {"Ge1": {"Vzz_1e21_V_per_m2": -17.8, "asymmetry": 0.43, "isotope": "73Ge", "quadrupole_coupling_size_MHz": 84.2, "highest_NQR_line_MHz": 13.8}, "Ge2": {"Vzz_1e21_V_per_m2": -15.0, "asymmetry": 0.55, "isotope": "73Ge", "quadrupole_coupling_size_MHz": 71.0, "highest_NQR_line_MHz": 11.5}, "O1": {"Vzz_1e21_V_per_m2": -9.43, "asymmetry": 0.27, "Vzz_axis": "at 82° to its shortest bond (to Ge)", "isotope": "17O", "quadrupole_coupling_size_MHz": 5.84, "highest_NQR_line_MHz": 1.73}, "O2": {"Vzz_1e21_V_per_m2": -7.32, "asymmetry": 0.24, "Vzz_axis": "at 74° to its shortest bond (to Ge)", "isotope": "17O", "quadrupole_coupling_size_MHz": 4.53, "highest_NQR_line_MHz": 1.34}}}, "ground_state": {"method": "r²SCAN", "program": "dft", "energy_above_hull_meV_per_atom": 190, "magnetic_order": "none"}, "notes_on_the_results": {"notes": ["By Löwdin's projections, O1's p orbital along the axis of Vzz holds 1.84 electrons, and the two across it 1.57 each on average; O2's p orbital along the axis of Vzz holds 1.81 electrons, and the two across it 1.58 each on average. These counts move charge from anions to cations, so they compare only between sites with like neighbours, and to about 0.03 electron. In our tests such counts followed large changes of a gradient, but not always those of about 10%.", "The remaining notes are on the crystal's structure and ground state.", "Another structure of this formula, one built by analogy with a form of PbO, in space group Pca2_1, whose strongest bonds, judged by their lengths, form layers, lies 47 meV per atom below the crystal."]}, "run_times": {"this_property": ["r²SCAN single point with electric field gradients (16 atoms, 168 k-points): 28 s on 4 vCPUs (AMD EPYC).", "r²SCAN single point (16 atoms, 168 k-points): 41 s on 4 vCPUs (AMD EPYC).", "Together these used 4.6 vCPU-minutes."]}}